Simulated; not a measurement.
{"formula": "Fe3Si4", "space_group": "C2/m", "property": "magnetic moments under pressure", "method": {"name": "r²SCAN, from cells of slightly less and more volume with the shape and atoms relaxed, at 0 K", "program": "dft", "known_error": "In our tests of r²SCAN on three strongly magnetic metals, the net moment's fall with pressure was within 12% of the measured one in two of them, but three times too small in YFe₂, and in 29 crystals whose d ln m/d ln V was 1 or more, another meta-GGA found no magnetic order in half, and typically differed by a factor of two in the rest."}, "notes": ["The remaining notes are on the crystal's structure and ground state.", "r²SCAN puts the magnetic metals Cr, Fe and Co too low in energy beside many of their compounds, so one that has been made can seem unstable, most of all where that element is among its competing phases.", "r²SCAN can give a metal moments that are too large, or that the real one lacks, and can choose the wrong order."], "values": {"log_moment_slope_with_log_volume": 1.42, "hydrostatic_bulk_modulus_GPa": 141}, "structure": {"cell": {"a": 11.083, "b": 3.631, "c": 4.749, "beta": 105.84}, "sites": [["Fe", "2a", 0, 0, 0], ["Fe", "4i", 0.2102, 0, 0.3431], ["Si", "4i", 0.1808, 0, 0.8339], ["Si", "4i", 0.4367, 0, 0.6649]], "relaxed_in": "r²SCAN", "starting_structure": "a guess, made by putting other elements into a known structure and scaling its cell"}, "ground_state": {"method": "r²SCAN", "program": "dft", "energy_above_hull_meV_per_atom": 200, "magnetic_order": "antiferromagnetic"}, "notes_on_the_results": {"notes": ["With 2% less and more volume (steps of 0.02 in ln V), and the shape and atoms relaxed, in the same magnetic order, the pressure changes by +2.97 and −2.69 GPa, which is a bulk modulus of 141 GPa. Each 1% of volume changes a by 0.31%, b by 0.39% and c by 0.27%, and the angles too.", "The integral of the spin density's size, which is 0.96 μB per atom, changes by −2.81% when squeezed and by +2.85% when stretched, so d ln m/d ln V is 1.42."]}, "run_times": {"this_property": ["r²SCAN relaxation in a fixed cell, 9 runs (14 atoms, 525 k-points, spin-polarised): from 27 s (3 steps) to 46 s (4 steps) on 16 vCPUs (AMD EPYC), summing to 5.4 min."]}}